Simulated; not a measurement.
{"film": "amorphous In–Zn oxide (In:Zn = 1:2)", "defect": "one H in an oxygen vacancy", "method": "Plane-wave PAW DFT in VASP 6.6.1, with the potentials In_d, Ga_d_GW, Zn, O and H, at 450 eV, in a periodic amorphous cell of about 72 metal atoms, made self-consistent at the one k-point (¼, ¼, ¼). Each run begins with a rough one in PBEsol, which in a charged cell gives a BRMIX warning, as it starts from neutral atoms. Every run is a single point at a structure that r²SCAN relaxed in our DFT code, in a cell that a learned potential had quenched. A defect's structure is a minimum from a search about one site. It needn't be the lowest there, nor its charge the stable one. The cell has one defect for about 100 O, and a uniform background cancels any charge. Its O are matched to the perfect film's by the least movement, which also names any vacant site, and a distance from the defect is from the nearest of that site and its H. r²SCAN and LAK are meta-GGAs, and HSE06 is a screened hybrid. A shift is a core electron's binding energy, as XPS sees it, less its element's mean in the perfect cell. An initial-state shift has no hole, and is that of the depth of r²SCAN's 1s level, for the metals too. A shift with the hole comes from the cost in total energy of taking an electron from one atom's O 1s, In 3d, Ga 2p or Zn 2p shell and out of the cell, while the valence electrons relax, without spin, and the atoms and the other core electrons are held. That cost less the 1s level's depth is set against its mean over eight O, or two atoms of that metal, drawn at random from the perfect cell, and the difference is added to the initial-state shift. A defect's cell is aligned with the perfect one on the levels of the half of the atoms that lie furthest from the defect. The atoms described are any hydroxyl's O, the nearest metal to any H on metal and, where electrons are trapped, the nearby metal or pair of metals whose spheres gain most s electrons in r²SCAN. Beside an H, those must also match the metals that hold the electrons in our DFT code. If that leaves no O or no metal, the most changed one is added, which is that within 4 Å whose 1s level the defect moves most, up or down. In, Ga and Zn count as bonded to O within 2.65, 2.35 and 2.5 Å, and to H within 2.45, 2.2 and 2.25, and H to O within 1.3.", "film's_making": "The film is modelled by 7 cubic, periodic and stoichiometric cells of 156 atoms, with no surface and no hydrogen of their own. A learned potential cooled each from a melt, at 10 K/ps from 1,900 to 700 K, at no pressure. 1 more of this film's cells was dropped for beginning to crystallise. r²SCAN relaxed the cells to zero pressure, though a cube keeps a shear stress of about 1 GPa, and aged them: it put a vacancy (neutral, and +2) or a proton at each O, or a hydride beside each metal atom, relaxed, undid that and relaxed again, and kept any form that was over 0.04 eV lower with no O–O or metal–metal bond. A wider search can still find lower ones. A sputtered or ALD film isn't made so, and its structure may differ.", "known_errors": "An initial-state shift can have the wrong sign beside a defect: in our first 450 or so defects, r²SCAN's hole added 0.4 to 1.0 eV at a hydroxyl, and took 0.3 to 1.0 eV from a metal with trapped electrons, 0.2 ± 0.1 from a hydride's metal and 0.1 ± 0.2 from an O beside a vacancy. Beside a charged defect that was alone, with no free carriers, the shifts would be roughly 0.2 eV higher for each positive charge and lower for each negative one, which can be 100% of them, and that isn't added. The few drawn atoms leave the zero of the shifts with a hole unsure by about 0.04 eV, or 8% of a shift of 0.5 eV. In five defects' cells, a cutoff of 600 eV or four k-points moved r²SCAN's shifts by at most 0.01 eV, or 2% of their mean size. Between gases, such shifts were within about 5% of those of PySCF with all electrons, though each metal had only two or three gases. No larger cell was tried, and no second code has repeated a film.", "lab_check": "Against hydroxyls' measured O 1s shifts in eight crystalline hydroxides and oxyhydroxides, r²SCAN's were 14% (0.16 eV) off on average, mostly too small, which passes our bar of 25%. LAK's and HSE06's were 12% off. In amorphous InGaZnO₄, ZnGa₂O₄ and ZnAl₂O₄, seven separations of O 1s from a metal's line, less the same in that metal's own oxide, were 92% (0.23 eV) off in r²SCAN, which misses that bar, though the sources themselves scatter by 0.1 to 0.3 eV. The shifts of metal–metal bonds in GaSe and InSe had the right sign and were 33% too small, but are too few for a test. No shift at a vacancy or a hydride was checked.", "series": "XPS shifts: single H atoms in oxygen vacancies in amorphous In–Zn oxide (In:Zn = 1:2)", "cell": {"name": "cell 5, site 127, from a later search", "atoms_with_no_defect": "In24 Zn48 O84", "side_Å": 12.48, "film's_density_g/cm³": 6.17}, "charge": "−1", "hydrogen_is": "H on metal", "metals_about_the_vacant_site_in_the_perfect_film": "Zn4", "atoms_within_4_Å_of_the_defect_or_described_below,_by_their_numbers_in_this_cell,_xyz_in_Å": "the vacant site: -1.58 0.06 -0.50; H 155: 0.00 0.00 0.00; Zn 28: -2.64 0.74 -1.49; Zn 34: -2.40 -0.43 0.83; Zn 69: -0.20 1.62 -0.36; Zn 61: 1.44 -0.13 0.89; Zn 67: -1.41 -1.49 -1.46; O 151: 0.94 1.86 1.31; O 91: 0.46 -1.29 -2.14; O 107: 1.40 -2.15 0.95; Zn 66: 1.92 0.25 -1.99; O 97: -2.15 1.30 1.97; O 123: 0.78 1.88 -2.06; O 143: -1.48 3.09 -0.21; O 129: -2.81 -1.44 -2.86; O 95: 3.06 0.20 -0.37; O 110: -1.48 -2.03 1.83; O 102: -4.11 1.90 -0.99; O 94: -2.16 1.56 -3.26; In 14: 1.24 -2.99 -1.05; Zn 57: -0.49 2.40 2.47; O 93: -0.95 -3.36 -0.82; In 10: -3.34 2.81 1.03; O 106: -4.19 -1.21 1.67; O 90: 2.81 -0.24 2.44", "about_this_form": ["A wider search in r²SCAN has since found a lower form at this site and charge.", "In r²SCAN this form's highest filled level lies over the conduction edge or within 0.3 eV of it, so in a larger cell the band may take its electrons.", "Its H is bonded as at charge +1, and metals nearby trap the two further electrons. Except in Ga-rich films with no In, such forms nearly always lie over their site's form at +1 in HSE06, even with the Fermi level at the conduction edge."], "atoms": [{"line": "O 1s of atom 151", "is": "the most changed O within 4 Å", "neighbours_(and_how_many_O_each_metal_has)": "Zn at 1.89 Å (4 O), Zn at 1.92 Å (4 O), Zn at 2.04 Å (3 O), Zn at 2.10 Å (4 O)", "from_the_defect_Å": 2.46, "in_the_perfect_film": "Zn at 1.94 Å (4 O), Zn at 1.96 Å (4 O), Zn at 1.99 Å (4 O), Zn at 2.01 Å (4 O)", "moved_from_there_Å": 0.35, "initial-state_shift_in_r²SCAN_eV": -0.15, "of_which_the_change_from_the_perfect_film_eV": -0.74, "shift_with_the_hole_eV": {"r²SCAN": -0.11, "LAK": -0.14, "HSE06": -0.16}}, {"line": "Zn 2p of atom 69", "is": "the nearest metal to an H on metal", "neighbours": "O at 1.95, 1.98 and 2.04 Å; H at 1.67 Å; nearest metal Zn at 2.71 Å", "from_the_defect_Å": 1.67, "in_the_perfect_film": "O at 1.95, 1.96, 1.96 and 2.01 Å; nearest metal Zn at 2.86 Å", "moved_from_there_Å": 0.26, "initial-state_shift_in_r²SCAN_eV": 0.56, "of_which_the_change_from_the_perfect_film_eV": 0.65, "shift_with_the_hole_eV": {"r²SCAN": 0.05, "LAK": 0.02, "HSE06": 0.0}}, {"line": "Zn 2p of atom 28", "is": "a metal with a share of the trapped electrons", "neighbours": "O at 1.93 and 2.00 Å; nearest metal Zn at 2.55 Å", "from_the_defect_Å": 1.6, "in_the_perfect_film": "O at 1.90, 1.97, 1.99 and 2.05 Å; nearest metal Zn at 2.84 Å", "moved_from_there_Å": 0.39, "s_electrons_gained_in_r²SCAN": 0.09, "initial-state_shift_in_r²SCAN_eV": 1.19, "of_which_the_change_from_the_perfect_film_eV": 1.06, "shift_with_the_hole_eV": {"r²SCAN": 0.4, "LAK": 0.38, "HSE06": 0.36}}, {"line": "Zn 2p of atom 34", "is": "a metal with a share of the trapped electrons", "neighbours": "O at 2.09, 2.10 and 2.12 Å; nearest metal Zn at 2.61 Å", "from_the_defect_Å": 1.65, "in_the_perfect_film": "O at 1.92, 1.99, 2.04 and 2.04 Å; nearest metal In at 2.82 Å", "moved_from_there_Å": 0.36, "s_electrons_gained_in_r²SCAN": 0.05, "initial-state_shift_in_r²SCAN_eV": 0.82, "of_which_the_change_from_the_perfect_film_eV": 0.75, "shift_with_the_hole_eV": {"r²SCAN": 0.17, "LAK": 0.15, "HSE06": 0.13}}], "other_atoms_within_4_Å": {"columns": "the atom (and its neighbours), its distance from the defect in Å, its initial-state shift in r²SCAN, and the change in that from the perfect film, in eV", "rows": ["Zn 61 (4 O and 1 H, was 4 O) 1.70 0.05 -0.19", "Zn 67 (3 O, was 4 O) 1.83 0.56 0.67", "O 91 (InZn3) 2.54 -0.29 0.03", "O 107 (In3Zn) 2.74 -0.28 -0.21", "Zn 66 (4 O) 2.77 -0.22 -0.01", "O 97 (In2Zn2) 2.83 0.01 -0.04", "O 123 (In2Zn2) 2.90 0.07 -0.11", "O 143 (InZn3) 3.04 0.11 0.17", "O 129 (In3Zn, was In2Zn2) 3.05 -0.16 -0.20", "O 95 (InZn3) 3.09 -0.32 -0.06", "O 110 (In2Zn2) 3.11 0.06 -0.02", "O 102 (InZn3) 3.16 0.17 -0.08", "O 94 (In2Zn, was In3Zn) 3.19 0.23 -0.08", "In 14 (6 O) 3.40 0.04 0.02", "Zn 57 (4 O) 3.48 0.29 -0.09", "O 93 (InZn3) 3.50 0.16 -0.05", "In 10 (6 O) 3.60 0.09 0.04", "O 106 (InZn3) 3.62 -0.20 -0.09", "O 90 (In2Zn2) 3.72 -0.08 -0.02"]}, "initial-state_shifts_in_r²SCAN_of_the_cell's_83_O": {"mean_change_from_the_perfect_film_of_the_14_within_4_Å_eV": -0.11, "greatest_eV": {"here": 0.75, "at_the_same_sites_in_the_perfect_film": 0.74}, "number_over_+0.8_eV": {"here": 0, "at_the_same_sites_in_the_perfect_film": 0}}, "rough_addition_to_the_shifts_beside_the_defect_if_it_were_alone,_with_no_background_or_free_carriers,_as_a_point_charge_in_the_film's_calculated_static_permittivity_eV": -0.19, "mean_seconds_for_one_hole_on_16_vCPUs,_with_the_last_two_starting_from_r²SCAN's_orbitals": {"the start in PBEsol": 190, "r²SCAN": 323, "LAK": 450, "HSE06": 1944}, "run_times": ["r²SCAN ground state, with core levels and field gradients, in VASP, 2 runs (156 atoms): 545 to 573 s each on 16 vCPUs (AMD EPYC, Intel Xeon).", "single points with a core hole in r²SCAN, then LAK, then HSE06, in VASP, 4 runs (156 atoms): 2,720 to 3,153 s each on 16 vCPUs (AMD EPYC, Intel Xeon).", "LAK ground state, with core levels and field gradients, in VASP (156 atoms): 920 s on 16 vCPUs (AMD EPYC).", "HSE06 ground state, with core levels and field gradients, in VASP (156 atoms): 2,407 s on 16 vCPUs (AMD EPYC)."]}